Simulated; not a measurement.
{"formula": "BaRh2Al5", "space_group": "Immm", "property": "relaxed structure and formation energy", "method": {"name": "r²SCAN", "program": "dft", "known_error": "On alloys and other crystals with few anions or none in our tests, it missed measured formation enthalpies by 0.05 eV per atom and volumes by 1.5% on average. Its competing phases and elements may have used any of our builds. Put on one zero, their energies agreed within 0.13 meV per atom in nine of ten, but about one magnetic run in fifty ended in another state."}, "notes": ["A learned potential took the relaxation's first steps, and DFT finished it. No distortion of lower symmetry was looked for, except any that an order of spins or orbitals brings, so the crystal may be unstable against one.", "The hull is built from a list of measured and predicted phases of these elements, in the same method. Most of those were relaxed by a learned potential and then loosely by DFT, which in a few left the potential's cell as it was.", "In our tests the cohesive energies of 22 transition metals missed by 0.4 eV per atom on average, and a compound carries its elements' errors in proportion.", "The states at the Fermi level are averaged over about 0.1 eV.", "A label such as Al1 counts that element's sites, in the structure's order.", "The formation energy is relative to bcc Ba, fcc Rh and fcc Al.", "Our list of phases has no other structure of this formula, so none was compared."], "structure": {"cell": {"a": 4.174, "b": 7.263, "c": 10.504}, "sites": [["Ba", "2a", 0, 0, 0], ["Rh", "4j", 0.5, 0, 0.2764], ["Al", "2d", 0.5, 0, 0.5], ["Al", "8l", 0, 0.1879, 0.3282]], "relaxed_in": "r²SCAN", "before_relaxation": {"source": "a calculated one from the Alexandria database", "space_group": "Immm", "cell": {"a": 4.137, "b": 7.353, "c": 10.395}, "sites": [["Ba", "2a", 0, 0, 0], ["Rh", "4j", 0.5, 0, 0.2713], ["Al", "2d", 0.5, 0, 0.5], ["Al", "8l", 0, 0.1887, 0.3362]]}}, "values": {"formation_energy_eV_per_atom": -0.697, "energy_above_hull_meV_per_atom": 43, "cohesive_energy_eV_per_atom": 4.56, "band_gap_eV": 0.0, "states_at_fermi_level_per_eV_per_atom": 0.43, "unenhanced_sommerfeld_coefficient_mJ_per_K2_per_mol_of_atoms": 1.01, "density_g_per_cm3": 4.99, "volume_Å3_per_atom": 19.9, "magnetic_order": "none", "dimensions_of_bonding": 3, "is_polar": false, "nearest_neighbours_Å": {"Rh–Al": 2.35, "Ba–Al": 3.57}, "neighbours": {"Ba": "14 Al (8 at 3.57, 2 at 3.63 and 4 at 3.71 Å), 4 Rh at 3.58 Å and 2 Ba at 4.17 Å", "Rh": "7 Al (1 at 2.35, 2 at 2.52 and 4 at 2.55 Å) and 2 Ba at 3.58 Å", "Al1": "2 Rh at 2.35 Å (180° apart), 8 Al at 3.08 Å and 2 Ba at 3.63 Å", "Al2": "3 Rh (1 at 2.52 and 2 at 2.55 Å), 5 Al (1 at 2.73, 2 at 2.81 and 2 at 3.08 Å) and 3 Ba (2 at 3.57 and 1 at 3.71 Å) [1 more Al at 3.61 Å]"}, "lowest_mixture_of_other_formulas": [{"formula": "BaRh2Al9", "space_group": "P6/mmm", "share_of_atoms": 0.423, "formation_energy_eV_per_atom": -0.606, "structure_is_from": "OQMD"}, {"formula": "RhAl", "space_group": "Pm-3m", "share_of_atoms": 0.359, "formation_energy_eV_per_atom": -1.167, "structure_is_from": "the Materials Project"}, {"formula": "Ba7Al10", "space_group": "R-3m", "share_of_atoms": 0.218, "formation_energy_eV_per_atom": -0.299, "structure_is_from": "the Materials Project"}], "energy_above_that_mixture_meV_per_atom": 43}, "notes_on_the_results": {"notes": ["No lower state came from starting with parallel or opposed spins."]}, "run_times": {"relaxation_and_ground_state": ["The learned potential PET-MAD, first guess at the structure, which DFT may not use (8 atoms): 15 s on 4 vCPUs (AMD EPYC).", "r²SCAN single point, 6 runs (8 atoms): from 10 s (72 k-points, spin-polarised) to 18 s (288 k-points, spin-polarised, light settings) on 4 vCPUs (AMD EPYC), summing to 84 s.", "r²SCAN single point, 4 runs (16 atoms, 144 k-points, spin-polarised, light settings): 7 to 12 s each on 16 vCPUs (AMD EPYC), summing to 38 s.", "r²SCAN relaxation (8 atoms, 288 k-points, 7 steps): 11 s on 16 vCPUs (AMD EPYC).", "r²SCAN single point with band energies (8 atoms, 288 k-points, bands at 244 k-points): 10 s on 16 vCPUs (AMD EPYC).", "Together these used 22 vCPU-minutes."]}}